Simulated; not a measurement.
{"formula": "C15H10F3N5O2", "space_group": "P-1", "property": "refractive index and optical absorption", "method": {"name": "r²SCAN+rVV10 by independent particles, moved to HSE06's gap, without excitons, local fields, phonons or spin–orbit coupling", "program": "dft", "known_error": "In our tests on three crystals of molecules or rare-gas atoms the refractive index was 6 to 9% too high, partly because their relaxed cells are denser than the measured ones."}, "notes": ["Local fields, which are strong in a molecule or a molecular ion, would lower the index most along its bonds, and can halve the birefringence, though they hardly changed a carbonate's.", "The onsets rest on HSE06's gap, which is too narrow in such crystals, and leave out excitons, which lower a real edge and so take back much of that error, or reverse it. In our two tests, that gap lay 0.3 and 0.4 eV above the measured edge of absorption.", "Coordinates of k are in the reciprocal axes of the conventional cell."], "caution": "The crystal's structure or ground state is in some doubt; see the notes after the results.", "values": {"refractive_index_at_long_wavelengths": 1.84, "electronic_permittivity": 3.38, "refractive_index_at_589_nm": 1.96, "refractive_index_at_589_nm_by_polarisation": {"at 39° from c": 1.65, "at 32° from a": 2.06, "at 17° from b": 2.14}, "birefringence_at_long_wavelengths": 0.352, "birefringence_at_589_nm": 0.487, "abbe_number": null, "onset_of_direct_absorption_at_1_per_μm_eV": 2.49, "onset_above_band_gap_eV": 0.0, "onset_of_direct_absorption_at_10_per_μm_eV": 2.79, "direct_absorption_at_589_nm_per_μm": 0, "efficiency_of_an_ideal_solar_cell_0.5_μm_thick_by_direct_absorption_percent": 12.3}, "structure": {"cell": {"a": 5.843, "b": 8.471, "c": 14.524, "alpha": 82.05, "beta": 79.39, "gamma": 83.01}, "sites": [["C", "2i", 0.0143, 0.1431, 0.155], ["C", "2i", 0.0376, 0.9768, 0.1675], ["C", "2i", 0.038, 0.7158, 0.5273], ["C", "2i", 0.0733, 0.9323, 0.6139], ["C", "2i", 0.1058, 0.0983, 0.8776], ["C", "2i", 0.1542, 0.774, 0.8941], ["C", "2i", 0.1638, 0.0677, 0.3486], ["C", "2i", 0.1971, 0.2847, 0.433], ["C", "2i", 0.1732, 0.8227, 0.5517], ["C", "2i", 0.2042, 0.8846, 0.2221], ["C", "2i", 0.2992, 0.1762, 0.3702], ["C", "2i", 0.3047, 0.8592, 0.9319], ["C", "2i", 0.3292, 0.7355, 0.2135], ["C", "2i", 0.3635, 0.4201, 0.6878], ["C", "2i", 0.4715, 0.7175, 0.2827], ["H", "2i", 0.0883, 0.2283, 0.8742], ["H", "2i", 0.1248, 0.2121, 0.1824], ["H", "2i", 0.1162, 0.6338, 0.4765], ["H", "2i", 0.1747, 0.0209, 0.63], ["H", "2i", 0.3027, 0.3676, 0.4518], ["H", "2i", 0.321, 0.6539, 0.1638], ["H", "2i", 0.3549, 0.8248, 0.5187], ["H", "2i", 0.4829, 0.1729, 0.3395], ["H", "2i", 0.4362, 0.1377, 0.9915], ["H", "2i", 0.5185, 0.6726, 0.9822], ["O", "2i", -0.0028, 0.463, 0.1083], ["O", "2i", 0.3423, 0.5269, 0.9335], ["N", "2i", 0.1659, 0.6027, 0.9072], ["N", "2i", 0.2763, 0.9431, 0.2943], ["N", "2i", 0.2663, 0.0215, 0.925], ["N", "2i", 0.4407, 0.8422, 0.3315], ["N", "2i", 0.4789, 0.7925, 0.9759], ["F", "2i", 0.1376, 0.3904, 0.7104], ["F", "2i", 0.3853, 0.5513, 0.7269], ["F", "2i", 0.4051, 0.4586, 0.5933]], "relaxed_in": "r²SCAN+rVV10", "starting_structure": "a measured one from the Crystallography Open Database"}, "ground_state": {"method": "r²SCAN+rVV10", "program": "dft", "energy_above_hull_meV_per_atom": 368, "magnetic_order": "none"}, "notes_on_the_results": {"notes": ["Every transition is moved up by 0.71 eV, which makes the least direct gap 2.49 eV, as in HSE06. That is also its band gap.", "The transition across r²SCAN+rVV10's least direct gap, at the zone-boundary point k = (0, 0.5, 0), is weak: its Kane energy 2|p|²/m is 0.29 eV, as a mean over polarisations. The first transition at that point whose mean Kane energy is 1 eV or more lies 1.73 eV higher.", "Some polarisation reaches 1 per μm at 2.49 eV, and at 2.82 eV all of them do, a spread of 0.33 eV. The first polarisation lies at 28° from b and the last at 18° from c, 84° apart.", "Up to 9 eV, the mean ε₂, smoothed by 0.1 eV, has 6 peaks, of which the lowest in energy and the most prominent are 1.5 at 2.8 eV, 3.5 at 4.3 eV, 3.5 at 5.2 eV and 4.2 at 6.1 eV.", "The mean index rises by 0.1931 from 656 to 486 nm, for an Abbe number of 5.0, which doesn't count, since the crystal absorbs at or near those wavelengths.", "Sunlight (AM1.5G) offers 6.4 mA/cm² above the band gap of 2.49 eV, of which a film 500 nm thick on a mirror, with no reflection at its front, absorbs 6.1. With only the radiative loss of a perfect absorber with that gap, a film's efficiency would be 12.3%.", "The remaining notes are on the crystal's structure and ground state.", "Its volume ends 6% smaller than in the measured structure from which it began. The calculation leaves out thermal and zero-point expansion.", "In our tests on crystals of molecules, so narrow a gap in r²SCAN+rVV10 was typically 25 to 40% narrower than HSE06's, which may itself be too narrow."]}, "run_times": {"this_property": ["HSE06 single point with band energies (70 atoms, 18 k-points, bands at 6 k-points): 66 s on 32 vCPUs (Intel Xeon).", "r²SCAN+rVV10 single point with independent-particle optics (70 atoms, 30 k-points, 297 bands, k·p interpolation between the k-points): 54 s on 16 vCPUs (AMD EPYC).", "r²SCAN+rVV10 single point with independent-particle optics (70 atoms, 30 k-points, 1 k-point for the optics, 91 empty bands): 36 s on 16 vCPUs (AMD EPYC).", "Together these used 59 vCPU-minutes."]}}